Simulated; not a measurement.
{"property": "hyperfine couplings of a paramagnetic defect, as ESR and ENDOR would see them", "host": "diamond", "formula": "C", "defect": "Be on a site of C next to S on a site of C", "symbol": "Be_C–S_C", "charge": -1, "spin_S": "1/2", "method": "Every coupling is calculated by DFT, and not measured, in the plane-wave PAW program VASP 6.6.1 (a patched build), with the tensors as in Szász, Hornos, Marsman and Gali (Phys. Rev. B 88, 075202). Each is under its method's name: the screened hybrid HSE06; DD-PBE0, an unscreened hybrid with a share of 1/ε∞ = 0.173 of exact exchange (with ε∞ from r²SCAN in our DFT code); the meta-GGA r²SCAN; or the GGA PBEsol. With less exact exchange a trapped carrier tends to spread further. The cell has 216 sites, on r²SCAN's lattice from our DFT code, with the Γ point alone, a cutoff of 400 eV and the PAW files Be_sv, C and S_GW. The starting structure and the spin came from an earlier search over sites, shapes and spins, in r²SCAN and HSE06 in our DFT code. HSE06 relaxed it at that spin, aiming at forces under 0.05 eV/Å. Each method was then made self-consistent at that one structure and spin, from HSE06's orbitals. The contact term includes VASP's perturbative term for the core's polarisation at C, which VASP finds with a GGA's potential in every method. It leaves out the frozen core's polarisation at S. The calculation is scalar-relativistic, with no spin–orbit coupling, and so has no g shift and no orbital term. It has no vibrations either. Nuclear spins, moments and abundances are from EasySpin's table, after Stone (IAEA INDC(NDS)-0658 and 0650).", "lab_check": "For nuclei other than transition-metal guests' own, the method passed its check against 73 measured couplings of 45 centres: HSE06's median error in a coupling's size was 7%, with 65 within 30%. DD-PBE0's was 7%, r²SCAN's 10% and PBEsol's 19%. HSE06's median error in 16 measured quadrupole couplings' sizes was 8%, and 58 of 71 centres had the point group of their source's model. Signs weren't checked, and many of the measured values were read from abstracts or from others' tables. Another 8 measured centres have no finished calculation.", "known_error": "In tests in HSE06 on a few centres, the largest coupling of the atom with the most spin changed by up to 7% in a cell twice as large (5 centres, in SiC, AlN, Si₃N₄ and HfO₂), by up to 3% with a higher cutoff and finer grids (9 centres), and by under 1% when relaxed further (10). In the first two of those tests, weaker couplings changed by up to 11% and 6%. All of those were at the Γ point. For five more centres in smaller cells of InGaZnO₄, In₂O₃ and ZnO, three of them at a mean-value point, the higher cutoff and finer grids changed none by over 4%. In narrower gaps the spin reaches further, and the errors are larger: for Se⁺ in Si, in PBEsol, 512 sites on a mesh changed the nearest Si's coupling by about 20%, and a weaker one by over a factor of two. Each PAW file was tested on a few small radicals or free ions, against all-electron X2C in PySCF in the same functional, with the coupling's operator by our own code. Each isotope below has VASP's error in a for the worst test with s-like spin, and for the worst with pure p or d spin, whose a comes from polarisation alone, where there was such a test. Those errors are percentages of the all-electron HSE06 value, and a positive one lies on the side away from zero. With p or d spin, much of r²SCAN's and PBEsol's difference from HSE06 in a is this error in the core's treatment, so b and the atoms' spins compare the functionals more fairly. The field gradients weren't tested in that way. Quadrupole couplings of B, Zn, Ga, Ge and In may be somewhat off. Searching 61 defects again, with three times the random moves, found a lower state at 7 of their 183 stable charges (4%).", "definitions": "Couplings are for H = S·A·I, with the state's whole spin S, and include the sign of the isotope's magnetic moment. The isotropic part a is the contact term. The axial part b is half of the dipolar principal value of largest size, so an axial tensor has a + 2b along its axis and a − b across it. At g = 2, 28.0 MHz splits a line by 1 mT. Vzz is the electric field gradient's principal value of largest size, and η is |Vxx − Vyy|/|Vzz|. In the methods other than HSE06, b and Vzz are from the principal values whose axes lie nearest to HSE06's. An atom's spin is the net spin, in electrons, of all the space that is nearer to it than to any other atom, so a vacancy's is shared among its neighbours. The parts by angular momentum are those within its PAW sphere, which misses much of a diffuse orbital and can take in some of a neighbour's. Places are in Å from the defect's middle. They and the axes are in the Cartesian frame of the primitive cell below. A small v is a vacancy.", "notes": ["The quadrupole coupling of Be may be somewhat too large, through its PAW file.", "In r²SCAN the a of Be is a little rough. "], "structure_in_HSE06": {"in_words": "One Be lies on a 4-fold site of C, with 3 C at 1.61 Å and 1 S at 1.76 Å. One S lies on a 4-fold site of C, with 3 C at 1.70 to 1.78 Å and 1 Be at 1.76 Å. Those two atoms are 1.76 Å apart.", "atoms_as_element_x_y_z_spin": ["Be 0.49 -0.49 0.54 0.01", "S -0.49 0.49 -0.54 0.28", "C 1.31 -1.31 -0.58 0.03", "C 1.30 0.64 1.35 0.01", "C -0.64 -1.30 1.35 0.01", "C 0.42 1.57 -1.47 0.06", "C -1.58 -0.42 -1.47 0.06", "C -1.54 1.54 0.44 0.09"]}, "spin_on_all_atoms_by_element": {"HSE06": {"Be": 0.01, "C": 0.71, "S": 0.28}, "DD-PBE0": {"Be": 0.01, "C": 0.73, "S": 0.27}, "r²SCAN": {"Be": 0.0, "C": 0.74, "S": 0.26}, "PBEsol": {"Be": 0.01, "C": 0.78, "S": 0.21}}, "isotopes": {"³³S": {"I": "3/2", "γ/2π_MHz/T": 3.272, "Q_barn": -0.0678, "natural_abundance_percent": 0.76, "tests_on_radicals": {"with s-like spin": {"all_electron_a_in_HSE06_MHz": 230, "VASP's_error_percent": {"HSE06": 1, "r²SCAN": -3, "PBEsol": 3}}, "with pure p spin": {"all_electron_a_in_HSE06_MHz": 34.3, "VASP's_error_percent": {"HSE06": -1, "r²SCAN": -18, "PBEsol": 18}}, "VASP's_error_in_b_in_HSE06_percent": 0}}, "⁹Be": {"I": "3/2", "γ/2π_MHz/T": -5.983, "Q_barn": 0.0529, "natural_abundance_percent": 100.0, "tests_on_radicals": {"with s-like spin": {"all_electron_a_in_HSE06_MHz": -180, "VASP's_error_percent": {"HSE06": 0, "r²SCAN": -8, "PBEsol": 1}}, "VASP's_error_in_b_in_HSE06_percent": -4}}, "¹³C": {"I": "1/2", "γ/2π_MHz/T": 10.708, "natural_abundance_percent": 1.07, "tests_on_radicals": {"with s-like spin": {"all_electron_a_in_HSE06_MHz": 288, "VASP's_error_percent": {"HSE06": 1, "r²SCAN": 9, "PBEsol": 5}}, "with pure p spin": {"all_electron_a_in_HSE06_MHz": 83.2, "VASP's_error_percent": {"HSE06": 5, "r²SCAN": 40, "PBEsol": 19}}, "VASP's_error_in_b_in_HSE06_percent": 3}}}, "about_the_shells": "No symmetry was imposed on the runs. The approximate point group has those of the crystal's operations that keep the nearby atoms within 0.07 Å (0.2 Å in a flexible network, if its bonds match), and the main spins and their couplings within 15%, in HSE06 or on a mesh if one was run. Spins and tensors are averaged over it, since the supercell and its k-point often have less symmetry than the defect. Where they split like nuclei by more than that, the group found is too low. A shell is the nuclei of one element that lie about as far from the defect's middle and whose principal values match within about 5% of the largest, by symmetry or by chance. Its values are their mean, and its place, neighbours and axis are those of one of them. Only the defect's own atoms, those with the most spin and the most strongly coupled are given, and none that lies nearly as close to the defect's image in the next cell. The values are for one frozen structure, whose spin can be gathered on fewer atoms than ESR finds. A real centre that hops or tunnels between like distortions shows their average, and one on another of the host's sites may differ.", "approximate_point_group": "Cs", "shells": [{"nucleus": "³³S", "count": 1, "role": "the defect's own and the one with the most spin in HSE06", "place_Å": "-0.49 0.49 -0.54", "neighbours": "3 C at 1.70 to 1.78 Å and 1 Be at 1.76 Å", "spin_on_each_atom": {"HSE06": 0.283, "DD-PBE0": 0.269, "r²SCAN": 0.256, "PBEsol": 0.212}, "spin_in_its_sphere_in_HSE06": {"s": 0.007, "p": 0.129, "d": 0.087}, "isotropic_a_MHz": {"HSE06": 20.0, "DD-PBE0": 16.5, "r²SCAN": 23.3, "PBEsol": 13.6}, "axial_b_MHz": {"HSE06": 26.0, "DD-PBE0": 24.6, "r²SCAN": 23.7, "PBEsol": 19.2}, "principal_values_in_HSE06_MHz": [71.9, -7.46, -4.46], "axis_of_b_in_HSE06": "-0.39 0.39 0.84", "quadrupole_coupling_eQVzz/h_MHz": {"HSE06": 24.9, "DD-PBE0": 24.9, "r²SCAN": 25.0, "PBEsol": 25.0}, "η_in_HSE06": 0.86}, {"nucleus": "⁹Be", "count": 1, "role": "the defect's own", "place_Å": "0.49 -0.49 0.54", "from_the_nearest_atom_with_the_most_spin_Å": 1.76, "neighbours": "3 C at 1.61 Å and 1 S at 1.76 Å", "spin_on_each_atom": {"HSE06": 0.005, "DD-PBE0": 0.005, "r²SCAN": 0.002, "PBEsol": 0.006}, "spin_in_its_sphere_in_HSE06": {"s": -0.001, "p": -0.006}, "isotropic_a_MHz": {"HSE06": 1.48, "DD-PBE0": 1.31, "r²SCAN": 1.88, "PBEsol": 0.76}, "axial_b_MHz": {"HSE06": -0.36, "DD-PBE0": -0.34, "r²SCAN": -0.29, "PBEsol": -0.28}, "principal_values_in_HSE06_MHz": [2.14, 1.53, 0.76], "quadrupole_coupling_eQVzz/h_MHz": {"HSE06": 1.76, "DD-PBE0": 1.75, "r²SCAN": 1.72, "PBEsol": 1.7}, "η_in_HSE06": 0.03}, {"nucleus": "¹³C", "count": 1, "place_Å": "-1.54 1.54 0.44", "from_the_nearest_atom_with_the_most_spin_Å": 1.78, "neighbours": "3 C at 1.50 to 1.54 Å and 1 S at 1.78 Å", "spin_on_each_atom": {"HSE06": 0.095, "DD-PBE0": 0.09, "r²SCAN": 0.088, "PBEsol": 0.07}, "spin_in_its_sphere_in_HSE06": {"s": 0.022, "p": 0.052}, "isotropic_a_MHz": {"HSE06": 164, "DD-PBE0": 157, "r²SCAN": 158, "PBEsol": 131}, "core's_part_of_a_in_HSE06_MHz": -8.07, "axial_b_MHz": {"HSE06": 9.54, "DD-PBE0": 9.02, "r²SCAN": 8.92, "PBEsol": 6.73}, "principal_values_in_HSE06_MHz": [183, 154, 154], "axis_of_b_in_HSE06": "-0.57 0.57 0.59"}, {"nucleus": "¹³C", "count": 2, "place_Å": "-1.58 -0.42 -1.47", "from_the_nearest_atom_with_the_most_spin_Å": 1.7, "neighbours": "3 C at 1.51 to 1.55 Å and 1 S at 1.70 Å", "spin_on_each_atom": {"HSE06": 0.055, "DD-PBE0": 0.053, "r²SCAN": 0.046, "PBEsol": 0.044}, "spin_in_its_sphere_in_HSE06": {"s": 0.009, "p": 0.016}, "isotropic_a_MHz": {"HSE06": 70.7, "DD-PBE0": 67.4, "r²SCAN": 62.9, "PBEsol": 57.4}, "core's_part_of_a_in_HSE06_MHz": -1.91, "axial_b_MHz": {"HSE06": 4.29, "DD-PBE0": 4.04, "r²SCAN": 3.53, "PBEsol": 3.17}, "principal_values_in_HSE06_MHz": [79.3, 67.1, 65.8], "axis_of_b_in_HSE06": "0.61 0.50 0.61"}, {"nucleus": "¹³C", "count": 2, "place_Å": "-0.57 -1.25 -2.30", "from_the_nearest_atom_with_the_most_spin_Å": 2.48, "neighbours": "4 C at 1.53 to 1.56 Å", "spin_on_each_atom": {"HSE06": 0.024, "DD-PBE0": 0.023, "r²SCAN": 0.022, "PBEsol": 0.021}, "spin_in_its_sphere_in_HSE06": {"s": 0.005, "p": 0.002}, "isotropic_a_MHz": {"HSE06": 44.6, "DD-PBE0": 44.6, "r²SCAN": 45.4, "PBEsol": 43.3}, "core's_part_of_a_in_HSE06_MHz": 0.92, "axial_b_MHz": {"HSE06": 0.7, "DD-PBE0": 0.66, "r²SCAN": 0.68, "PBEsol": 0.48}, "principal_values_in_HSE06_MHz": [46.0, 44.3, 43.4], "axis_of_b_in_HSE06": "-0.61 0.77 0.19"}, {"nucleus": "¹³C", "count": 2, "place_Å": "-1.47 -2.14 0.40", "from_the_nearest_atom_with_the_most_spin_Å": 2.96, "neighbours": "4 C at 1.51 to 1.56 Å", "spin_on_each_atom": {"HSE06": 0.008, "DD-PBE0": 0.008, "r²SCAN": 0.008, "PBEsol": 0.008}, "spin_in_its_sphere_in_HSE06": {"s": 0.004, "p": 0.002}, "isotropic_a_MHz": {"HSE06": 31.1, "DD-PBE0": 31.6, "r²SCAN": 31.2, "PBEsol": 33.0}, "core's_part_of_a_in_HSE06_MHz": 0.45, "axial_b_MHz": {"HSE06": 0.77, "DD-PBE0": 0.75, "r²SCAN": 0.8, "PBEsol": 0.66}, "principal_values_in_HSE06_MHz": [32.7, 30.5, 30.3], "axis_of_b_in_HSE06": "0.19 0.79 -0.59"}, {"nucleus": "¹³C", "count": 1, "place_Å": "-1.45 1.45 -3.17", "from_the_nearest_atom_with_the_most_spin_Å": 2.96, "neighbours": "4 C at 1.54 to 1.56 Å", "spin_on_each_atom": {"HSE06": 0.011, "DD-PBE0": 0.011, "r²SCAN": 0.011, "PBEsol": 0.012}, "spin_in_its_sphere_in_HSE06": {"s": 0.003, "p": 0.003}, "isotropic_a_MHz": {"HSE06": 27.3, "DD-PBE0": 27.8, "r²SCAN": 28.1, "PBEsol": 28.8}, "core's_part_of_a_in_HSE06_MHz": 0.13, "axial_b_MHz": {"HSE06": 1.05, "DD-PBE0": 1.06, "r²SCAN": 1.17, "PBEsol": 1.03}, "principal_values_in_HSE06_MHz": [29.4, 26.6, 25.9], "axis_of_b_in_HSE06": "0.36 -0.36 0.86"}, {"nucleus": "¹³C", "count": 1, "place_Å": "1.31 -1.31 -0.58", "from_the_nearest_atom_with_the_most_spin_Å": 2.54, "neighbours": "3 C at 1.51 Å and 1 Be at 1.61 Å", "spin_on_each_atom": {"HSE06": 0.026, "DD-PBE0": 0.025, "r²SCAN": 0.024, "PBEsol": 0.023}, "spin_in_its_sphere_in_HSE06": {"s": 0.003, "p": 0.008}, "isotropic_a_MHz": {"HSE06": 25.5, "DD-PBE0": 24.3, "r²SCAN": 24.7, "PBEsol": 20.6}, "core's_part_of_a_in_HSE06_MHz": -1.08, "axial_b_MHz": {"HSE06": 1.74, "DD-PBE0": 1.69, "r²SCAN": 1.67, "PBEsol": 1.47}, "principal_values_in_HSE06_MHz": [29.0, 23.9, 23.7], "axis_of_b_in_HSE06": "-0.46 0.46 0.76"}], "agreement_between_methods": {"about": "Each is against HSE06. The overlap is 1 − Σ|s − s′|/Σ(|s| + |s′|) over all atoms, and is 1 where their spins are the same. The counts and the mean are over the shells above that have a principal value of 5 MHz or more in HSE06, and the mean is of the changes' sizes, in the principal value whose axis lies nearest to that of HSE06's largest.", "DD-PBE0": {"overlap_of_the_atoms'_spins": 0.97, "shells_with_the_same_sign_of_a": "7 of 7", "same_strongest_shell": true, "mean_change_in_the_largest_principal_value_percent": 4}, "r²SCAN": {"overlap_of_the_atoms'_spins": 0.93, "shells_with_the_same_sign_of_a": "7 of 7", "same_strongest_shell": true, "mean_change_in_the_largest_principal_value_percent": 4}, "PBEsol": {"overlap_of_the_atoms'_spins": 0.87, "shells_with_the_same_sign_of_a": "7 of 7", "same_strongest_shell": true, "mean_change_in_the_largest_principal_value_percent": 14}}, "host_crystal": {"space_group": "Fd-3m", "primitive_cell_Å": ["0.0000 1.7799 -1.7799", "-1.7799 -1.7799 0.0000", "0.0000 1.7799 1.7799"], "supercell_matrix": [[-3, 0, 3], [-3, 0, -3], [-3, -6, -3]], "nearest_image_Å": 10.7}, "run_times": ["a rough start in PBEsol or PBEsol+U, an HSE06 relaxation, and the couplings in HSE06 and then in the three other methods, in VASP (216 atoms): 11,004 s on 16 vCPUs (AMD EPYC)."]}